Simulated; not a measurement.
{"formula": "Ni2CoTeO6", "space_group": "R3", "property": "band gap and magnetic moments under pressure", "method": {"name": "r²SCAN+U (U = 2.4 eV on Ni and 2.3 eV on Co), from cells of slightly less and more volume with the shape and atoms relaxed, at 0 K", "program": "dft", "known_error": "In our tests of r²SCAN on nine mostly stiff crystals without moments, the gap's dE/d ln V was on average 1.0 eV from the measured one and its dE/dP 7 meV per GPa, though a soft crystal's error per GPa can be many times that, and those tests say nothing of a magnet's slopes."}, "notes": ["The slopes leave out spin–orbit coupling, which can change them.", "The remaining notes are on the crystal's structure and ground state.", "In our tests on oxides, the gap in r²SCAN with a U missed measured ones by 0.5 eV on average, and was about as often too wide as too narrow.", "r²SCAN+U can choose the wrong magnetic order, or give one to a crystal that really has none."], "structure": {"cell": {"a": 5.141, "c": 13.855}, "sites": [["Ni", "3a", 0, 0, 0], ["Ni", "3a", 0, 0, 0.4914], ["Co", "3a", 0, 0, 0.2054], ["Te", "3a", 0, 0, 0.6925], ["O", "9b", 0.0029, 0.7087, 0.6014], ["O", "9b", 0.028, 0.3372, 0.7619]], "relaxed_in": "r²SCAN+U (U = 2.4 eV on Ni and 2.3 eV on Co)", "starting_structure": "a calculated one from the Alexandria database"}, "values": {"gap_slope_with_pressure_meV_per_GPa": 15.4, "gap_slope_with_log_volume_eV": -2.7, "least_direct_gap_slope_with_log_volume_eV": -2.54, "log_moment_slope_with_log_volume": 0.04, "hydrostatic_bulk_modulus_GPa": 176}, "ground_state": {"method": "r²SCAN+U", "program": "dft", "energy_above_hull_meV_per_atom": 0, "band_gap_eV": 2.21, "band_gap_with_spin_orbit_eV": 2.21, "magnetic_order": "antiferromagnetic"}, "notes_on_the_results": {"notes": ["With 2% less and more volume (steps of 0.02 in ln V), and the shape and atoms relaxed, in the same magnetic order, the pressure changes by +3.69 and −3.34 GPa, which is a bulk modulus of 176 GPa. Each 1% of volume changes a by 0.29% and c by 0.41%.", "The r²SCAN+U gap changes by +55 meV when squeezed and by −53 meV when stretched, so dE/d ln V is −2.70 eV and dE/dP is 15.4 meV per GPa.", "The least direct gap changes by +51 meV when squeezed and by −50 meV when stretched, so its dE/d ln V is −2.54 eV and its dE/dP is 14.5 meV per GPa.", "The integral of the spin density's size, which is 0.68 μB per atom, changes by −0.09% when squeezed and by +0.09% when stretched, so d ln m/d ln V is 0.04."]}, "run_times": {"this_property": ["r²SCAN+U relaxation in a fixed cell, 5 runs (20 atoms, 242 k-points, spin-polarised): from 25 s (3 steps) to 56 s (5 steps) on 16 vCPUs (AMD EPYC), summing to 3.4 min.", "r²SCAN+U single point with band energies, 3 runs (20 atoms, 242 k-points, bands at 33 k-points, spin-polarised): 23 to 29 s each on 16 vCPUs (AMD EPYC), summing to 77 s.", "Together these used 75 vCPU-minutes."]}}